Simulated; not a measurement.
{"formula": "Rb2LiCoH6", "space_group": "P-3m1", "property": "band gap under pressure", "method": {"name": "r²SCAN, from cells of slightly less and more volume with the shape and atoms relaxed, at 0 K", "program": "dft", "known_error": "In our tests of r²SCAN on nine mostly stiff crystals without moments, the gap's dE/d ln V was on average 1.0 eV from the measured one and its dE/dP 7 meV per GPa, though a soft crystal's error per GPa can be many times that."}, "notes": ["The remaining notes are on the crystal's structure and ground state.", "The gap in r²SCAN is typically 20 to 30% too narrow, by our tests."], "values": {"gap_slope_with_pressure_meV_per_GPa": 91.3, "gap_slope_with_log_volume_eV": -1.79, "least_direct_gap_slope_with_log_volume_eV": -1.84, "hydrostatic_bulk_modulus_GPa": 19.6}, "structure": {"cell": {"a": 5.834, "c": 4.711}, "sites": [["Rb", "2d", "1/3", "2/3", 0.2555], ["Li", "1a", 0, 0, 0], ["Co", "1b", 0, 0, 0.5], ["H", "6i", 0.1261, 0.8739, 0.6907]], "relaxed_in": "r²SCAN", "starting_structure": "a calculated one, made by putting other elements into a structure from the Materials Project or the Crystallography Open Database and relaxing it with the learned potential PET-OMat"}, "ground_state": {"method": "r²SCAN", "program": "dft", "energy_above_hull_meV_per_atom": 0, "band_gap_eV": 2.7, "magnetic_order": "none"}, "notes_on_the_results": {"notes": ["With 2% less and more volume (steps of 0.02 in ln V), and the shape and atoms relaxed, the pressure changes by +0.41 and −0.38 GPa, which is a bulk modulus of 19.6 GPa. Each 1% of volume changes a by 0.35% and c by 0.30%.", "The r²SCAN gap changes by +36 meV when squeezed and by −35 meV when stretched, so dE/d ln V is −1.79 eV and dE/dP is 91.3 meV per GPa.", "The least direct gap changes by +37 meV when squeezed and by −36 meV when stretched, so its dE/d ln V is −1.84 eV and its dE/dP is 93.8 meV per GPa."]}, "run_times": {"this_property": ["r²SCAN relaxation in a fixed cell, 5 runs (10 atoms, 384 k-points): from 5 s (1 step) to 8 s (3 steps) on 16 vCPUs (Intel Xeon), summing to 30 s.", "r²SCAN single point with band energies, 3 runs (10 atoms, 80 k-points, bands at 50 k-points): 8 to 12 s each on 4 vCPUs (Intel Xeon), summing to 28 s.", "Together these used 9.9 vCPU-minutes."]}}